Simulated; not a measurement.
{"formula": "AgAu4", "space_group": "C2/m", "property": "Mössbauer parameters", "of": {"nucleus": "197Au"}, "method": {"name": "r²SCAN", "program": "dft", "known_error": "Those of linear gold(I) were 11 to 38% too small, and those of square-planar gold(III) up to 1.9 mm/s off, most of all where the measured one is near zero."}, "notes": ["Spin–orbit coupling is left out, which can move the gradients at and beside Au. In our tests it moved some heavy elements' by next to nothing, and Bi's in Bi₂Se₃ by over half.", "The remaining notes are on the crystal's structure and ground state.", "Another structure of this formula, one from Alexandria in space group I4/m, lies 5 meV per atom below the crystal."], "caution": "Some of these results are doubtful; see the notes after them.", "structure": {"cell": {"a": 9.65, "b": 2.909, "c": 7.115, "beta": 118.94}, "sites": [["Ag", "2a", 0, 0, 0], ["Au", "4i", 0.1995, 0, 0.8019], ["Au", "4i", 0.3989, 0, 0.5994]], "relaxed_in": "r²SCAN", "starting_structure": "a calculated one from the Alexandria database"}, "values": {"sites": {"Au1": {"isomer_shift_mm_per_s": null, "quadrupole_splitting_mm_per_s": 0.31, "Vzz_1e21_V_per_m2": 2.92, "asymmetry": 0.02, "Vzz_axis": "at 41° to its shortest bond (to Ag)"}, "Au2": {"isomer_shift_mm_per_s": null, "quadrupole_splitting_mm_per_s": 0.24, "Vzz_1e21_V_per_m2": 2.27, "asymmetry": 0.33, "Vzz_axis": "at 49° to its shortest bond (to Au)"}}}, "ground_state": {"method": "r²SCAN", "program": "dft", "energy_above_hull_meV_per_atom": 9, "magnetic_order": "none"}, "notes_on_the_results": {"notes": ["The parameters are for atoms at rest. Velocities are for the γ ray of 77.3 keV. The splitting has the sign of eQVzz, for the ground level's tabulated quadrupole moment Q of +547 mb (Stone, IAEA, INDC(NDS)-0833, 2021). A site's number counts its element's sites in the structure's order.", "At Au1 the isomer shift comes out as −0.41 mm/s.", "At Au1, a coarser mesh of k-points changes the quadrupole splitting by 0.02 mm/s.", "At Au2 the isomer shift comes out as −0.46 mm/s.", "At Au2, a coarser mesh of k-points changes the quadrupole splitting by 0.02 mm/s.", "By Löwdin's projections in the DFT code, Au1's d orbitals hold 9.79 electrons, and dxy + dx²−y² − (dxz + dyz)/2 − dz² is −0.01, with z along the axis of Vzz; Au2's d orbitals hold 9.78 electrons, and dxy + dx²−y² − (dxz + dyz)/2 − dz² is 0.00, with z along the axis of Vzz. These counts move charge from anions to cations, so they compare only between sites with like neighbours, and to about 0.03 electron. A positive imbalance makes Vzz more positive, but uneven p orbitals, which aren't counted, often outweigh it.", "The isomer shift is against a source in Pt, from the density at the nucleus by a straight line that is fitted to the measured shifts of 12 sites. It misses those by nearly a fifth of their range, so the shift isn't given as a value."]}, "run_times": {"this_property": ["r²SCAN single point with electric field gradients (5 atoms, 4,800 k-points): 50 s on 16 vCPUs (Intel Xeon).", "r²SCAN single point with electric field gradients on a coarser k-mesh as a check (5 atoms, 2,304 k-points): 55 s on 4 vCPUs (Intel Xeon).", "r²SCAN single point (5 atoms, 1,080 k-points): 71 s on 4 vCPUs (Intel Xeon).", "Together these used 22 vCPU-minutes."]}}